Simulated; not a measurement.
{"formula": "La5Sn3C", "space_group": "P6_3/mcm", "property": "Raman spectrum", "method": {"name": "harmonic modes at Γ, from force constants by displacements in r²SCAN", "program": "The DFT code, with our own scripts for the modes and their symmetries", "known_error": "In our tests on 8 metals, half of 23 measured Raman lines were met within 2.1%, but three were 13 to 15% off; none of those crystals had an imaginary mode at Γ."}, "notes": ["The lines' areas aren't calculated.", "Scattering by magnons is left out.", "A negative frequency is an imaginary one.", "The k-points can move a metal's low modes far: in our tests a denser mesh raised one by half in one metal, and made a large imaginary one real in another.", "The values leave out spin–orbit coupling."], "caution": "Some of these results are doubtful; see the notes after them.", "values": {"lines_allowed_by_symmetry": 10, "strongest_line_cm-1": null, "strongest_line_percent_of_area": null, "strongest_line_efficiency_1e-9_per_cm_per_sr": null, "total_efficiency_1e-9_per_cm_per_sr": null, "lines": [{"frequency_cm-1": -43, "symmetry": "E1g", "kinetic_energy_and_motion": "Sn 53%, La 47%"}, {"frequency_cm-1": 22, "symmetry": "E2g", "kinetic_energy_and_motion": "Sn 54%, La 46%"}, {"frequency_cm-1": 70, "symmetry": "E1g", "kinetic_energy_and_motion": "La 98%"}, {"frequency_cm-1": 81, "symmetry": "E2g", "kinetic_energy_and_motion": "La 91%"}, {"frequency_cm-1": 92, "symmetry": "A1g", "kinetic_energy_and_motion": "Sn 99%"}, {"frequency_cm-1": 93, "symmetry": "E1g", "kinetic_energy_and_motion": "La 56%, Sn 44%"}, {"frequency_cm-1": 95, "symmetry": "E2g", "kinetic_energy_and_motion": "La 92%"}, {"frequency_cm-1": 107, "symmetry": "E2g", "kinetic_energy_and_motion": "La 52%, Sn 48%"}, {"frequency_cm-1": 117, "symmetry": "E2g", "kinetic_energy_and_motion": "Sn 81%, La 19%"}, {"frequency_cm-1": 156, "symmetry": "A1g", "kinetic_energy_and_motion": "La 99%"}], "optical_modes_by_where_symmetry_allows_them": {"Raman": "2A1g + 3E1g + 5E2g", "infrared": "3A2u + 5E1u", "neither Raman nor infrared": "3A2g + B1g + 4B1u + 2B2g + 2B2u + 4E2u"}}, "structure": {"cell": {"a": 9.503, "c": 7.036}, "sites": [["La", "4d", "1/3", "2/3", 0], ["La", "6g", 0.2126, 0, 0.25], ["Sn", "6g", 0.5858, 0, 0.25], ["C", "2b", 0, 0, 0]], "relaxed_in": "r²SCAN", "starting_structure": "a calculated one from the Materials Project"}, "ground_state": {"method": "r²SCAN", "program": "dft", "energy_above_hull_meV_per_atom": 47, "magnetic_order": "ferromagnetic"}, "notes_on_the_results": {"notes": ["In frozen waves, with the same functional and other k-points, the mode nearest to the one at 22 cm⁻¹ lies at 34, so that frequency is doubtful.", "In r²SCAN the crystal has no gap, so any laser would be in resonance.", "An imaginary frequency means that in r²SCAN the crystal would distort along that vibration. Moving the atoms along the vibration at 43i cm⁻¹ would lower the space group to C2/c or C2/m, or further, depending on how its components are combined.", "Its harmonic spectrum, by frozen waves, has a mode of 44i cm⁻¹ at M, so the crystal may distort at 0 K, and all of this is for the undistorted structure. r²SCAN can invent an imaginary mode in a magnetic metal: in our test it gave a stable ferromagnet (hcp Co) a large one, in two programs.", "The remaining notes are on the crystal's structure and ground state.", "DFT often gives a metal weak moments that the real one lacks, so this one's may not be real."]}, "run_times": {"this_property": ["r²SCAN finite-difference Γ-point phonons with their ground state (18 atoms, 189 k-points, spin-polarised): 15 min on 16 vCPUs (AMD EPYC)."]}}